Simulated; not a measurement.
{"formula": "BaAl2O4", "space_group": "Pnma", "property": "orbital make-up of the electronic states", "method": {"name": "r²SCAN, with Löwdin's projections of the states", "program": "our DFT code", "known_error": "In our tests on 61 crystals, our DFT code and VASP agreed within 0.05 eV on a centre and 1 point on a share nine times in ten, but another choice of orbitals often changes a share by 10 to 60% of itself, and typically moves a centre by 0.1 eV, or by 0.3 for an early metal's d and 0.7 for a metal's p."}, "notes": ["Our DFT code projects the states on free atoms' orbitals, made orthogonal by Löwdin's method, and our own script averages over energy, so counts and shares are approximate.", "A shell's centre is the mean energy of the middle 80% of its filled states, over all its element's atoms, and its marks are the means around their 10% and 90% points. Its count includes its share of the bonds, so a formally empty shell has one too.", "What a shell has below the lowest energy that is counted, as in the 2s bands of N, O and F, is left out, so its count can be short.", "Energies are from the valence-band top, and states are counted down to −12 eV, or −17 for Ba 5p. A shell may have gaps between its marks, so its centre is a mean and needn't be a level. Weight in a distant band can pull a mark far out, and the centre too.", "The shares of the highest filled and the lowest empty state are means over any states that are degenerate with them. Those within 0.3 eV can differ, since a flatter band nearby can outweigh that state.", "The rest of the states lies in shells that aren't named, such as most elements' outer s, or in no orbital, as between the atoms. Most metals' empty p shells aren't projected on, so their neighbours' counts and shares take in part of that weight.", "The empty d shell of Ba is projected on for the shares, and not for the counts.", "The d shell of Ba is wide enough to take in part of the neighbours' states, so its weight in the filled states can be too high.", "These states are calculated without spin–orbit coupling, which would split Ba 5p.", "The remaining notes are on the crystal's structure and ground state.", "The gap in r²SCAN is typically 20 to 30% too narrow, by our tests."], "caution": "The crystal's structure or ground state is in some doubt; see the notes after the results.", "structure": {"cell": {"a": 9.163, "b": 2.928, "c": 12.28}, "sites": [["Ba", "4c", 0.2363, 0.25, 0.179], ["Al", "4c", 0.0878, 0.25, 0.428], ["Al", "4c", 0.0834, 0.25, 0.9171], ["O", "4c", 0.0594, 0.25, 0.5747], ["O", "4c", 0.2992, 0.25, 0.8851], ["O", "4c", 0.3864, 0.25, 0.5233], ["O", "4c", 0.4507, 0.25, 0.3218]], "relaxed_in": "r²SCAN", "starting_structure": "a guess, made by putting other elements into a known structure and scaling its cell"}, "values": {"filled_shells": {"Ba 5p": {"electrons_per_atom": 5.8, "centre_eV": -11.12, "lower_mark_eV": -13.1, "upper_mark_eV": -8.4}, "Al 3p": {"electrons_per_atom": 0.7, "centre_eV": -3.85, "lower_mark_eV": -6.0, "upper_mark_eV": -1.8}, "O 2p": {"electrons_per_atom": 5.2, "centre_eV": -2.67, "lower_mark_eV": -5.5, "upper_mark_eV": -0.6}}, "shares_within_0.3_eV_of_the_valence_band_top_percent": {"O 2p": 92, "Ba 5d": 2, "Al 3p": 1, "the rest": 6}, "shares_within_0.3_eV_of_the_conduction_band_bottom_percent": {"Ba 5d": 78, "O 2p": 5, "Al 3p": 3, "the rest": 14}, "shares_of_the_highest_filled_state_percent": {"O 2p": 92, "Ba 5d": 3, "the rest": 5}, "shares_of_the_lowest_empty_state_percent": {"Ba 5d": 81, "Al 3p": 4, "O 2p": 3, "the rest": 11}}, "ground_state": {"method": "r²SCAN", "program": "our DFT code", "energy_above_hull_meV_per_atom": 321, "magnetic_order": "none"}, "notes_on_the_results": {"notes": ["The highest energy at which Ba 5p holds most of the states is −8.84 eV, and the next band begins 2.35 eV above that.", "The remaining notes are on the crystal's structure and ground state.", "The crystal's relaxation moved far from the starting structure.", "The crystal lies 321 meV per atom above another structure of this formula, a measured one (COD 2002225) in space group P6_3."]}, "run_times": {"this_property": ["Our DFT code, r²SCAN single point with density of states, 2 runs (28 atoms, 81 k-points, 570-point k-mesh for the density of states): 39 to 40 s each on 16 vCPUs (AMD EPYC).", "Of these, the runs added for the analysis of the shells (methods run: r²SCAN) used 11 vCPU-minutes.", "Of these, the runs added for the analysis of the band edges (methods run: r²SCAN) used 10 vCPU-minutes.", "A calculation may also rest on runs that weren't added for it."]}}